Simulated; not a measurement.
{"formula": "Ba2YbTaO6", "space_group": "Fm-3m", "property": "relaxed structure and ground state", "method": {"name": "PBEsol", "program": "dft", "in_general": "The crystal is relaxed with density functional theory in a plane-wave PAW code, using PBEsol, a GGA functional, with spin. DFT starts from a learned potential's guess (PET-MAD or PET-OMat) where that lies near the starting structure, and from the starting structure too where the guess goes far. A few collinear magnetic orders are tried wherever a moment survives, and the relaxation keeps the starting symmetry unless such an order lowers it. All this is at 0 K, for perfectly ordered crystals, without zero-point energy, spin–orbit coupling, a Hubbard U or long-range dispersion forces.", "caveats": ["PBEsol puts Yb's filled 4f levels too high, which narrows the gap of a compound of divalent Yb or closes it, and its volume can be 10% too small.", "The ground state's runs didn't search the filling of the open d or f shell, so a state of lower energy, perhaps with a gap, may have been missed."]}, "notes": ["PBEsol puts Yb's filled 4f levels too high, which narrows the gap of a compound of divalent Yb or closes it, and its volume can be 10% too small."], "caution": "Some of these results are doubtful; see the notes after them.", "values": {"volume_Å3_per_atom": 14.62, "density_g_per_cm3": 8.23, "formation_energy_eV_per_atom": -3.113, "band_gap_eV": 0.0, "magnetic_order": "ferromagnetic", "net_spin_moment_μB_per_formula_unit": 1.0, "largest_atomic_spin_moment_μB": 0.83}, "structure": {"cell": {"a": 8.362}, "sites": [["Ba", "8c", 0.25, 0.25, 0.25], ["Yb", "4a", 0, 0, 0], ["Ta", "4b", 0.5, 0.5, 0.5], ["O", "24e", 0.2622, 0, 0]], "relaxed_in": "PBEsol", "starting_structure": "a measured one from the Crystallography Open Database", "before_relaxation": {"space_group": "Fm-3m", "cell": {"a": 8.39}, "sites": [["Ba", "8c", 0.25, 0.25, 0.25], ["Yb", "4a", 0, 0, 0], ["Ta", "4b", 0.5, 0.5, 0.5], ["O", "24e", 0.263, 0, 0]]}}, "measured": ["Measured at an unlisted temperature: a = 8.390 Å (Taira and Hinatsu, Journal of Solid State Chemistry 150, 31, 2000; COD 1522005). The relaxed volume is 1.0% smaller. In the measured cell, the relaxed fractional coordinates put every atom within 0.01 Å of its measured place."], "notes_on_the_results": {"notes": ["Relaxed Ba₂YbTaO₆: space group Fm-3m, 10 atoms in the primitive cell, 14.62 Å³ per atom, 8.23 g/cm³", "Neighbours: Ba has 12 O at 2.96 Å [BaO₁₂ cuboctahedron]. Yb has 6 O at 2.19 Å [YbO₆ octahedron]. Ta has 6 O at 1.99 Å [TaO₆ octahedron]. O has 1 Ta at 1.99 Å, 1 Yb at 2.19 Å and 4 Ba at 2.96 Å. The shortest Ba–Yb distance is 3.62 Å and Ba–Ta 3.62 Å.", "Formation energy: −3.113 eV per atom, from bcc Ba (space group Im-3m), fcc Yb (space group Fm-3m), bcc Ta (space group Im-3m) and O₂ molecules.", "Magnetism: ferromagnetic, with a net moment of 1.00 μB per formula unit (μ₀M = 0.080 T). The moments within atomic spheres, whose radii are about 0.4 of each atom's shortest bond and so grow with it, are Yb 0.83, O 0.03 μB.", "This is the lowest state found from 12 collinear starts. On one structure close to the final one, rougher runs with fewer k-points give the states these energies in meV per Yb, by the share of Yb–Yb pairs that are opposed: parallel, 0; half at 5.91 Å, +19.4. With each relaxed and with the full k-points, the best other state (2/3 at 5.91 Å) lies 11.1 meV per Yb higher.", "The starting symmetry leaves electrons in a partly filled degenerate level, so strains that split it were tried too, and led to this state.", "Parallel spins gain 6.4 meV per Yb on leaving the crystal's symmetry, under which the electrons share a degenerate level's orbitals equally. That comes from filling some of those orbitals rather than others, together with the distortion, and mostly from the filling if the atoms hardly move.", "Spin–orbit coupling, which is left out here, splits an f shell's levels by itself, so the real crystal may have no such gain and no such distortion.", "That distortion strains the crystal by up to 0.2%, which is averaged out in the structure above.", "Band gap (PBEsol): none, so it is a metal. The density of states at the Fermi level, averaged over about 0.1 eV, is 0.90 per eV per atom. Its spin polarisation is 100%, in favour of the minority spin. It is a half-metal: the majority spin has a gap of 3.08 eV, with the Fermi level 0.28 eV above the gap's lower edge."]}, "run_times": {"this_calculation": ["PBEsol single point, 18 runs: from 3 s (10 atoms, 5×5×5 k-mesh, light settings) to 1.7 min (20 atoms, 64 k-points, spin-polarised, light settings) on 4 vCPUs, summing to 9.3 min.", "PBEsol single point, 9 runs (spin-polarised): from 25 s (20 atoms, 64 k-points, light settings) to 8.5 min (40 atoms, 256 k-points) on 16 vCPUs, summing to 17 min.", "PBEsol relaxation (10 atoms, 7×7×7 k-mesh, spin-polarised, 6 steps): 71 s on 4 vCPUs (Intel Xeon).", "PBEsol relaxation, 2 runs (40 atoms, spin-polarised): 29 min (80 k-points, 6 steps) and 47 min (256 k-points, 2 steps) on 32 vCPUs (Intel Xeon).", "PBEsol relaxation, 3 runs (spin-polarised): from 33 s (10 atoms, 7×7×7 k-mesh, 8 steps) to 2.0 min (20 atoms, 512 k-points, 4 steps) on 16 vCPUs (AMD EPYC), summing to 3.5 min.", "PBEsol relaxation, with its SCF unconverged, 3 runs (spin-polarised): from 44 s (10 atoms, 600 k-points) to 7.6 min (40 atoms, 256 k-points) on 16 vCPUs (AMD EPYC), summing to 13 min.", "PBEsol single point with band energies (10 atoms, 600 k-points, bands at 145 k-points, spin-polarised): 17 s on 16 vCPUs (AMD EPYC).", "PBEsol single point with band energies (10 atoms, 600 k-points, bands at 3 k-points, spin-polarised): 84 s on 4 vCPUs (Intel Xeon).", "Together these used 50 vCPU-hours."]}}